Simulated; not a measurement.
{"formula": "Cu3VSe2S2", "space_group": "Cmm2", "property": "Seebeck coefficient against doping and temperature", "of": {"carriers": "electrons"}, "method": {"name": "Boltzmann equation at a constant relaxation time, on r²SCAN's bands with spin–orbit coupling", "program": "The DFT code and BoltzTraP2 26.3.1", "known_error": "In our only tests with gaps over 1 eV in r²SCAN, on three oxides and TiCoSb, whose gaps reach 2.2 eV, it fell short of all 14 measured coefficients, typically by a third."}, "notes": ["BoltzTraP2 interpolated the bands from 216 k-points that symmetry leaves distinct, and misses further points near the edges by about 1 meV.", "Each mass is that of one parabolic band with as many electrons and the same conductivity or Seebeck coefficient. Those are of the electrons alone, and count the undoped crystal's own among them.", "The values without an axis are for grains of all orientations side by side.", "While one sign of carrier conducts, the coefficient depends on how the relaxation time changes with energy, and not on its length. The second set of values has scattering in proportion to the density of states, which in doped crystals missed measurements by more, nearly always falling short, and sometimes had the wrong sign.", "Doping only moves the Fermi level in the static crystal's bands, which is crude at 10²¹ per cm³. Phonon drag and polarons are left out, and whether the crystal can be so doped or so heated isn't calculated.", "The remaining notes are on the crystal's structure and ground state.", "r²SCAN puts Cu's and Ag's filled d levels too high, so such a compound's gap is typically 0.6 to 1.1 eV too narrow, and can close."], "caution": "Some of these results are doubtful; see the notes after them.", "values": {"net_doping_per_cm3": [1e+18, 1e+19, 1e+20, 1e+21], "seebeck_coefficient_microvolt_per_K": {"300 K": [-672, -474, -280, -114], "600 K": [-768, -572, -374, -186], "900 K": [178, -566, -426, -233]}, "seebeck_coefficient_with_scattering_by_density_of_states_microvolt_per_K": {"300 K": [-592, -395, -205, -44], "600 K": [-689, -498, -302, -117], "900 K": [509, -358, -361, -173]}, "seebeck_coefficient_by_axis_microvolt_per_K": {"a": {"300 K": [-668, -471, -277, -111], "600 K": [-766, -569, -372, -185], "900 K": [156, -571, -428, -236]}, "b": {"300 K": [-672, -474, -280, -116], "600 K": [-770, -573, -376, -189], "900 K": [198, -563, -425, -232]}, "c": {"300 K": [-678, -480, -285, -114], "600 K": [-770, -573, -375, -186], "900 K": [180, -566, -425, -232]}}, "conductivity_over_relaxation_time_1e18_per_ohm_m_s": {"300 K": [0.013, 0.13, 1.3, 10], "600 K": [0.0084, 0.084, 0.82, 7.2], "900 K": [0.024, 0.062, 0.59, 5.4]}, "conductivity_over_relaxation_time_by_axis_1e18_per_ohm_m_s": {"a": {"300 K": [0.014, 0.14, 1.4, 11], "600 K": [0.0089, 0.089, 0.87, 7.5], "900 K": [0.025, 0.066, 0.62, 5.7]}, "b": {"300 K": [0.013, 0.13, 1.3, 10], "600 K": [0.0084, 0.084, 0.82, 7.2], "900 K": [0.025, 0.063, 0.59, 5.4]}, "c": {"300 K": [0.012, 0.12, 1.2, 9.8], "600 K": [0.0079, 0.078, 0.77, 6.8], "900 K": [0.022, 0.058, 0.55, 5.1]}}, "undoped_seebeck_coefficient_microvolt_per_K": {"600 K": 557, "900 K": 452}, "undoped_seebeck_coefficient_with_scattering_by_density_of_states_microvolt_per_K": {"600 K": 817, "900 K": 572}, "undoped_seebeck_coefficient_by_axis_microvolt_per_K": {"a": {"600 K": 545, "900 K": 436}, "b": {"600 K": 573, "900 K": 466}, "c": {"600 K": 554, "900 K": 455}}, "undoped_conductivity_over_relaxation_time_1e18_per_ohm_m_s": {"600 K": 0.00054, "900 K": 0.03}, "undoped_conductivity_over_relaxation_time_by_axis_1e18_per_ohm_m_s": {"a": {"600 K": 0.00056, "900 K": 0.031}, "b": {"600 K": 0.00055, "900 K": 0.032}, "c": {"600 K": 0.0005, "900 K": 0.028}}, "undoped_carriers_of_each_sign_per_cm3": {"600 K": 1.4e+16, "900 K": 9.2e+17}, "fermi_level_above_the_conduction_band_bottom_eV": {"300 K": [-0.13, -0.07, -0.01, 0.07], "600 K": [-0.34, -0.22, -0.1, 0.03], "900 K": [-0.54, -0.4, -0.22, -0.03]}, "conductivity_mass_in_electron_masses": {"300 K": [2.2, 2.2, 2.2, 2.7], "600 K": [3.4, 3.4, 3.4, 3.9], "900 K": [4.7, 4.7, 4.8, 5.2]}, "seebeck_mass_in_electron_masses": {"300 K": [4.0, 4.0, 4.0, 4.2], "600 K": [4.3, 4.3, 4.3, 4.3], "900 K": [4.3, 4.3, 4.3, 4.2]}, "highest_power_factor_over_relaxation_time_1e10_W_per_m_K2_s": {"300 K": 14, "600 K": 25, "900 K": 29}, "doping_at_that_power_factor_per_cm3": {"300 K": 5e+20, "600 K": 1e+21, "900 K": 1e+21}, "seebeck_coefficient_at_that_power_factor_microvolt_per_K": {"300 K": -155, "600 K": -186, "900 K": -233}, "gap_of_these_bands_eV": 1.02}, "structure": {"cell": {"a": 7.615, "b": 7.886, "c": 5.475}, "sites": [["Cu", "2a", 0, 0, 0], ["Cu", "4c", 0.25, 0.25, 0.4821], ["V", "2a", 0, 0, 0.4928], ["Se", "4d", 0.2524, 0, 0.7372], ["S", "4e", 0, 0.2274, 0.258]], "relaxed_in": "r²SCAN", "starting_structure": "a calculated one from the Materials Project"}, "ground_state": {"method": "r²SCAN", "program": "dft", "energy_above_hull_meV_per_atom": 0, "magnetic_order": "none"}, "notes_on_the_results": {"notes": ["The undoped crystal's own electrons and holes change the coefficient by 10 μV/K or more up to 10¹⁹ per cm³ at 900 K, and the second set's often at heavier doping and lower temperature too. Those values, of which some even have their sign reversed, hang on the gap, and on giving electrons and holes the same relaxation time. r²SCAN usually makes a gap too narrow. HSE06 gives these bands a gap of 1.77 eV.", "The bands have a gap of 1.02 eV, against a gap of 1.04 eV without spin–orbit coupling.", "Within 0.3 eV of their bottom, the conduction bands have minima at the zone-boundary point k = (0, 0, 0.5) (one valley), at the zone-boundary point k = (0.5, 0.5, 0) (2 valleys, 0.01 eV higher), at Γ (one valley, 0.12 eV higher) and at a point near k = (0, 1, 0.11) (2 valleys, in one spin–orbit branch, 0.20 eV higher). Here k is in the reciprocal axes of the conventional cell. Valleys with a barrier of under 15 meV between them count as one. Where the coupling parts the spins, a valley that is named for a point may lie beside it.", "The undoped values hang on the gap, and the coefficient above all on the assumption that electrons and holes have the same relaxation time. At 600 K they hold only for a perfect crystal, since a real one's defects can outnumber so few carriers. At 600 K the coefficient can be tens of μV/K off, since the sums count no state over 18 kT from the Fermi level. At 300 K the gap is too wide for the sums to give them.", "The highest power factor is sought among the dopings of 10¹⁷ to 10²¹ per cm³ that give the coefficient the carriers' own sign, and leave the Fermi level within 0.5 eV of the gap. At 600 and 900 K it is still rising at one of those limits."]}, "run_times": {"this_property": ["r²SCAN+SOC single point with band energies, 3 runs (8 atoms, 54 k-points): from 15 s (bands at 48 k-points) to 48 s (bands at 171 k-points) on 16 vCPUs, summing to 1.8 min.", "BoltzTraP2, band interpolation and Boltzmann transport (8 atoms, 16 bands, 216 irreducible k-points): 10 s on 4 vCPUs (AMD EPYC).", "BoltzTraP2, band interpolation and search for valleys (8 atoms, 16 bands, 216 irreducible k-points): 5 s on 4 vCPUs (AMD EPYC).", "Together these used 30 vCPU-minutes."]}}